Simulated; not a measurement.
{"material": "amorphous La₅₈Hf₃₆Si₆ oxide", "family": "amorphous high-κ oxides", "design": {"base": "La", "second": "Hf", "second_percent": 36, "third": "Si", "third_percent": 6, "fourth": null, "fourth_percent": 0, "nitrogen": 0}, "nominal_atomic_percent": {"Hf": 13.28, "La": 21.4, "O": 63.1, "Si": 2.21}, "method": "The learned potential PET-MAD-S 1.6 cooled 6 melts of about 101 atoms (starting temperature 4200 to 4500 K) at 92 to 99 K/ps, with its pressure corrected to DFT's, to 45% of their starting temperature, and then to 300 K in a few ps. r²SCAN+rVV10 then relaxed each glass's atoms and volume at 0 K. Springs kept the hot anions from pairing. So fast a quench leaves more disorder than a real glass has, and the composition may really crystallise or unmix. VASP then calculated the cells in r²SCAN+rVV10 at one k-point, without spin. A cell counts as relaxed if no force is over 0.15 eV/Å. A learned potential proposes how the ions follow a strain or a field, and directions in which it slides are pinned. That can leave one cell's modulus a fifth too high. The moduli are Voigt's averages, an upper bound. Neighbours are counted within 1.32 times the cation's usual distance to its three nearest anions, and their means are over the cations. The mean bond length averages each kind of bond's median. The formation energy is from the elements' crystals and molecules, whose runs had their own cutoff and k-meshes, with no correction. The electrons' responses are plain r²SCAN's. The spectrum is of independent electrons on a finer mesh, with the empty bands raised by HSE06's shift. Tauc's line is fitted where α is 30,000 to 200,000 per cm, and no gap is given where it ends well below the cells' lowest transitions. The index is at 633 nm, from ε∞ in a finite field, with that spectrum's dispersion.", "check_against_measurements": {"summary": "Against measurements on dense films and bulk glasses of oxides and oxynitrides, this method's mean error, and its root-mean-square error in a change, were: density 1% low and 5% (45 cases); Young's modulus 18% low and 21% (29 cases); index 1% high and 3% (34 cases); dielectric constant κ 3% low and 37% (76 cases); Tauc gap 13% low and 23% (31 cases, and 1 with no value). Over amorphous materials of all sorts, they were 1% high and 2% for 50 bond lengths, and 1% high and 13% for 53 coordination numbers. No formation energy or thermal conductivity was compared.", "properties": {"density": {"bar": "met", "least_change_taken_as_resolved": "12%"}, "Young's modulus": {"bar": "missed, with an error in a change of 21% (23% among films), against a bar of 11% and 64% for predicting no change", "least_change_taken_as_resolved": "26%"}, "refractive index": {"bar": "missed, with an error in a change of 4.1% among films, against a bar of 3.5% and 19% for predicting no change", "least_change_taken_as_resolved": "7%"}, "dielectric constant κ": {"bar": "missed, with an error in a change of 37% (45% among films), against a bar of 15% and 90% for predicting no change", "least_change_taken_as_resolved": "57%"}, "Tauc gap": {"bar": "missed, with an error in a change of 23%, against a bar of 9% and 39% for predicting no change", "least_change_taken_as_resolved": "26%"}, "mean bond length": {"bar": "missed, with an error in a change of 2.7% among films, against a bar of 2% and 22% for predicting no change", "least_change_taken_as_resolved": "4%"}, "mean coordination number": {"bar": "missed, with an error in a change of 13% (15% among films), against a bar of 10% and 69% for predicting no change", "least_change_taken_as_resolved": "17%"}}}, "known_limit": "In the comparison with measurements, five of nine films with much La or Zr had a calculated κ of 1.6 to 1.8 times the measured one, though two of LaLuO₃ had a third too little. So a rise in κ that comes from adding either may not be real.", "density_g_per_cm3": {"mean": 7.043, "standard_error": 0.055, "cells": 6}, "youngs_modulus_gpa": {"mean": 87.232, "standard_error": 4.2, "cells": 5}, "refractive_index": {"mean": 2.027, "standard_error": 0.01, "cells": 4}, "static_dielectric_constant": {"mean": 21.9, "standard_error": 0.464, "cells": 4}, "tauc_gap_ev": {"mean": 5.434, "standard_error": 0.031, "cells": 4}, "mean_coordination": {"mean": 6.388, "standard_error": 0.06, "cells": 6}, "mean_bond_length_angstrom": {"mean": 2.322, "standard_error": 0.004, "cells": 6}, "formation_energy_ev_per_atom": {"mean": -3.709, "standard_error": 0.007, "cells": 6}, "reuss_lower_bound_on_youngs_modulus_gpa": 72.228, "neighbours": {"Hf": {"O": {"number": 5.938, "median_distance_angstrom": 2.084}}, "La": {"O": {"number": 6.908, "median_distance_angstrom": 2.49}}, "O": {"Hf": {"number": 1.256, "median_distance_angstrom": 2.084}, "La": {"number": 2.345, "median_distance_angstrom": 2.49}, "Si": {"number": 0.136, "median_distance_angstrom": 1.634}}, "Si": {"O": {"number": 4.0, "median_distance_angstrom": 1.634}}}, "spectrum": {"note": "Near and below the gap it includes the defect states that so fast a quench leaves.", "photon_energy_ev": [4.4, 4.9, 5.4, 5.9, 6.4, 6.9, 7.4, 7.9, 8.4], "epsilon_2": [0.0, 0.0, 0.036, 0.353, 1.352, 3.088, 4.303, 4.489, 4.511]}, "notes_on_the_results": {"remarks": ["Cell 6 gave no elastic constants. They came out unstable, which this method's noise can cause.", "HSE06's highest filled and lowest empty levels at Γ, which may be a defect's, lie 5.20, 5.17, 5.06, 5.27 eV apart in the cells. It puts the six levels on each side of the gap 1.13 eV further apart, on average, than r²SCAN does.", "Tauc's line is fitted to the cells' mean r²SCAN spectrum of independent electrons, raised by that much, where α is 30,000 to 200,000 cm⁻¹. α first reaches 10,000 cm⁻¹ at 5.55 eV and 100,000 cm⁻¹ at 6.20 eV.", "The cells' own indices are 2.038, 2.000, 2.024, 2.044, and those cells' mean density is 7.037 g/cm³."]}, "run_times": ["melt and quench on the learned potential PET-MAD-S 1.6 (with VASP's single points, to correct its pressure), 6 runs (98 to 103 atoms): 9,522 to 21,908 s each on 4 vCPUs (AMD EPYC).", "r²SCAN+rVV10 relaxation in VASP, 6 runs (98 to 103 atoms): 723 to 6,860 s each on 16 vCPUs (AMD EPYC).", "r²SCAN response to a field in VASP, 4 runs (98 to 103 atoms): 1,515 to 4,076 s each on 16 vCPUs (AMD EPYC, Intel Xeon).", "r²SCAN+rVV10 force constants in VASP, 4 runs (98 to 103 atoms): 2,020 to 4,034 s each on 16 vCPUs (AMD EPYC).", "r²SCAN+rVV10 elastic constants in VASP, 5 runs (98 to 103 atoms): 1,811 to 5,356 s each on 16 vCPUs (AMD EPYC, Intel Xeon).", "HSE06 levels in VASP, 4 runs (98 to 103 atoms): 492 to 746 s each on 16 vCPUs (AMD EPYC).", "r²SCAN optical spectrum in VASP, 4 runs (98 to 103 atoms): 1,123 to 1,814 s each on 16 vCPUs (AMD EPYC).", "r²SCAN+rVV10 elastic constants in VASP, with no result: 3,551 s on 16 vCPUs (AMD EPYC)."]}